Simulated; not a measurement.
{"formula": "CuAuZn", "space_group": "I4mm", "property": "electric field gradients and quadrupole couplings", "method": {"name": "r²SCAN", "program": "dft", "known_error": "These runs use's own PAW data, which differ from the ground state's."}, "notes": ["The gradients are for atoms at rest. Vzz is the tensor's principal value of largest size. A coupling is the size of eQVzz/h, for the isotope's tabulated quadrupole moment Q (Stone, IAEA, INDC(NDS)-0833, 2021).", "Spin–orbit coupling is left out, which can move the gradients at and beside Au. In our tests it moved some heavy elements' by next to nothing, and Bi's in Bi₂Se₃ by over half."], "caution": "Some of these results are doubtful; see the notes after them.", "structure": {"cell": {"a": 3.129, "c": 8.687}, "sites": [["Cu", "2a", 0, 0, 0], ["Au", "2a", 0, 0, 0.3225], ["Zn", "2a", 0, 0, 0.6446]], "relaxed_in": "r²SCAN", "starting_structure": "a calculated one from the Alexandria database"}, "values": {"sites": {"Cu": {"Vzz_1e21_V_per_m2": -1.16, "asymmetry": 0.0, "isotope": "63Cu", "quadrupole_coupling_size_MHz": 6.18, "highest_NQR_line_MHz": 3.09}, "Au": {"Vzz_1e21_V_per_m2": -9.76, "asymmetry": 0.0, "Vzz_axis": "along c (along its bonds to Cu and Zn)", "isotope": "197Au", "quadrupole_coupling_size_MHz": 129, "highest_NQR_line_MHz": 64.5}, "Zn": {"Vzz_1e21_V_per_m2": -0.52, "asymmetry": 0.0, "isotope": "67Zn", "quadrupole_coupling_size_MHz": 1.53, "highest_NQR_line_MHz": 0.46}}}, "ground_state": {"method": "r²SCAN", "program": "dft", "energy_above_hull_meV_per_atom": 21, "magnetic_order": "none"}, "notes_on_the_results": {"notes": ["By Löwdin's projections in the DFT code, Au's d orbitals hold 9.78 electrons, and dxy + dx²−y² − (dxz + dyz)/2 − dz² is +0.02, with z along the axis of Vzz. These counts move charge from anions to cations, so they compare only between sites with like neighbours, and to about 0.03 electron. A positive imbalance makes Vzz more positive, but uneven p orbitals, which aren't counted, often outweigh it.", "The gradient at Au is less sure than the known error says. Those of linear gold(I) were 11 to 38% too small, and those of square-planar gold(III) up to 1.9 mm/s off, most of all where the measured one is near zero.", "At Cu and Zn, a coarser mesh of k-points may change the gradient by up to a quarter, or by 0.04 × 10²¹ V/m² where it is small."]}, "run_times": {"this_property": ["r²SCAN single point with electric field gradients (3 atoms, 23,328 k-points): 52 s on 4 vCPUs (Intel Xeon).", "r²SCAN single point with electric field gradients on a coarser k-mesh as a check (3 atoms, 9,600 k-points): 55 s on 4 vCPUs (Intel Xeon).", "r²SCAN single point (3 atoms, 5,400 k-points): 25 s on 4 vCPUs (AMD EPYC).", "Together these used 8.8 vCPU-minutes."]}}